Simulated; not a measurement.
{"formula": "K2PtBr4", "space_group": "P4/mmm", "property": "infrared spectrum", "method": {"name": "r²SCAN+rVV10, from the harmonic vibrations at Γ and the Born charges, with the response to a field in r²SCAN", "program": "dft", "known_error": "In our tests of r²SCAN on 200 measured infrared and Raman lines of 41 crystals, half of the frequencies were within 1.6% and nine in ten within 7%, soft ones worst, but no intensity was compared with a measurement."}, "notes": ["Only a few kinds of bond are examined in naming a mode's motion, so it may also stretch others.", "The lines are at their harmonic, transverse frequencies. Stability away from Γ wasn't calculated. Intensities are areas, averaged over directions and for a mole of the formula as it's written. A relative one has the largest as 100, and is null where symmetry forbids the line. Brackets give the direction of the field that is absorbed. Only the main shares of the kinetic energy are given.", "The values leave out spin–orbit coupling.", "The remaining notes are on the crystal's structure and ground state.", "In our tests on compounds of Rh, Ir, Pd, Pt or Au with oxygen or a halogen, the gap in r²SCAN+rVV10 was typically 30 to 50% narrower than HSE06's, which may itself be too wide.", "With spin–orbit coupling a gap in r²SCAN+rVV10 is usually too narrow, so it needn't be nearer the real one than the gap without."], "caution": "Some of these results are doubtful; see the notes after them.", "structure": {"cell": {"a": 7.329, "c": 4.235}, "sites": [["K", "2e", 0, 0.5, 0.5], ["Pt", "1a", 0, 0, 0], ["Br", "4j", 0.2364, 0.2364, 0]], "relaxed_in": "r²SCAN+rVV10", "starting_structure": "a calculated one from the Materials Project"}, "values": {"infrared_active_lines": 6, "strongest_line_cm-1": 80, "its_intensity_km_per_mol": 92.0, "total_intensity_km_per_mol": 322, "highest_polar_longitudinal_frequency_cm-1": 233, "lines": [{"frequency_cm-1": 56, "symmetry": "Eg", "relative_intensity": null, "raman_active": true, "kinetic_energy": "Br 100%", "motion": "turns PtBr₄ groups"}, {"frequency_cm-1": 65, "symmetry": "A2g", "relative_intensity": null, "raman_active": false, "kinetic_energy": "Br 100%", "motion": "turns PtBr₄ groups"}, {"frequency_cm-1": 74, "symmetry": "B1u", "relative_intensity": null, "raman_active": false, "kinetic_energy": "Br 100%", "motion": "bends PtBr₄ groups"}, {"frequency_cm-1": 80, "symmetry": "Eu (⊥ c)", "relative_intensity": 100, "raman_active": false, "kinetic_energy": "K 57%, Br 26%, Pt 16%"}, {"frequency_cm-1": 88, "symmetry": "A2u (∥ c)", "relative_intensity": 18, "raman_active": false, "kinetic_energy": "Pt 60%, K 28%", "motion": "bends PtBr₄ groups"}, {"frequency_cm-1": 110, "symmetry": "Eu (⊥ c)", "relative_intensity": 30, "raman_active": false, "kinetic_energy": "K 99%"}, {"frequency_cm-1": 111, "symmetry": "B2u", "relative_intensity": null, "raman_active": false, "kinetic_energy": "K 100%"}, {"frequency_cm-1": 130, "symmetry": "B1g", "relative_intensity": null, "raman_active": true, "kinetic_energy": "Br 100%", "motion": "bends PtBr₄ groups"}, {"frequency_cm-1": 132, "symmetry": "A2u (∥ c)", "relative_intensity": 83, "raman_active": false, "kinetic_energy": "K 58%, Br 34%"}, {"frequency_cm-1": 138, "symmetry": "Eu (⊥ c)", "relative_intensity": 56, "raman_active": false, "kinetic_energy": "Br 68%, K 30%", "motion": "bends PtBr₄ groups"}, {"frequency_cm-1": 186, "symmetry": "B2g", "relative_intensity": null, "raman_active": true, "kinetic_energy": "Br 100%", "motion": "stretches Pt–Br antisymmetrically"}, {"frequency_cm-1": 206, "symmetry": "A1g", "relative_intensity": null, "raman_active": true, "kinetic_energy": "Br 100%", "motion": "stretches Pt–Br symmetrically"}, {"frequency_cm-1": 228, "symmetry": "Eu (⊥ c)", "relative_intensity": 63, "raman_active": false, "kinetic_energy": "Br 51%, Pt 48%", "motion": "stretches Pt–Br antisymmetrically"}]}, "ground_state": {"method": "r²SCAN+rVV10", "program": "dft", "energy_above_hull_meV_per_atom": 36, "magnetic_order": "none"}, "notes_on_the_results": {"notes": ["By symmetry, the optical modes are A1g + B1g + B2g + Eg, seen in Raman spectra alone; 2A2u + 4Eu, seen in infrared spectra alone; and A2g + B1u + B2u, seen in neither.", "The second strongest line, at 132 cm⁻¹, is 83% as strong as the strongest, so a small error could make them change places.", "The Born charges, as means over directions and each element's atoms, are 1.16 for K, 0.49 for Pt and −0.70 for Br. A line's dipole needn't follow from the mean Born charges, since their principal values run from 0.64 to 1.60 for K, from −0.35 to 0.90 for Pt and from −1.15 to −0.42 for Br."]}, "run_times": {"this_property": ["r²SCAN+rVV10 finite-difference Γ-point phonons with their ground state (7 atoms, 72 k-points): 19 s on 16 vCPUs (AMD EPYC).", "r²SCAN DFPT permittivity and Born charges with their ground state (7 atoms, 72 k-points, further k-points of its own for the field's response): 30 s on 4 vCPUs (AMD EPYC).", "Together these used 7.1 vCPU-minutes."]}}